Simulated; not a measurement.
{"material": "amorphous SiO₂/largely crystalline HfO₂ with an oxide layer of 50% Ce and 50% Sc", "family": "dipole layers between amorphous silica and largely crystalline hafnia", "design": {"dopant": "Sc", "codopant": "Ce", "share": 50}, "added_cations_1e14_per_cm2": {"Ce": 3.63, "Sc": 3.63}, "method": "Learned potentials made this structure. NEP89 quenched the two films, and PET-MAD relaxed them, and then, with every mass set to 25 u, melted the middle of the stack at 5000 K, held it at 3200 K for 4.5 ps, cooled it to 1400 K in 9 ps and then to 100 K, and relaxed it. r²SCAN at 500 eV (PAW, Γ point, dipole correction) then relaxed it for up to 12 steps, towards 0.12 eV/Å. Atoms tagged 0 stayed where the potentials put them, and those tagged 2 moved as one body. The undoped stacks' and crystalline oxides' values were calculated beforehand in the DFT code, with the same PAW files. A threshold shift is the vacuum step of a blank, which is the same stack with a layer of HfO₂, less this stack's.", "check_against_measurements": "This method missed its check: for six elements, differences between mean shifts were 0.32 V off, where 0.25 was allowed and predicting no change gives 0.44. That supports a large change's direction, and not its size. The other quantities are unchecked. No measured shift was compared for Ce. Measured with Sc alone, in other stacks: −0.05 V for a whole film of its oxide, with fixed charge taken out (Adachi et al., ECS Transactions 11(4), 157, 2007).", "limits": "There is no silicon channel, gate metal or fixed charge, and the layer was put at the interface by hand. The potentials have no explicit long-range electrostatics. PET-MAD's energies favour large dipoles more than r²SCAN's do, so it probably exaggerates differences between layers. The slab's free faces can set its gap. The melt's height is fixed by an assumed volume for each oxide, which the added thickness mostly repeats.", "note": "This is one small glass. Its step scatters from glass to glass by 0.6 to 1.2 V, depending on the layer, so only the mean of many is a prediction. A state's shares are as the DFT code divides it among the atoms, and another division would give other shares.", "zero_of_the_shifts": "The blank only adds HfO₂ to HfO₂, which should shift nothing, yet its vacuum step lies 0.26 ± 0.05 V from that of the stack with no layer, for an unknown cause. So the zero of these shifts is unsure by about that much, and those from the blank were mostly more negative than the measured ones.", "threshold_shift_of_all_cells_V": {"mean": -0.417, "standard_error": 0.062, "cells": 126, "mean_from_the_stack_with_no_layer": -0.152}, "r2SCAN": {"vacuum_step_hafnia_less_silica_eV": -0.792, "slab_gap_eV": 1.19, "highest_filled_state_shares": {"O": 0.95, "Si": 0.0, "Hf": 0.04, "Ce": 0.0, "Sc": 0.0}, "lowest_empty_state_shares": {"O": 0.03, "Si": 0.0, "Hf": 0.0, "Ce": 0.97, "Sc": 0.0}, "threshold_shift_V": -1.049, "largest_force_left_eV_per_angstrom": 0.097, "dopants": {"Ce": {"effective_coordination_number": 5.51, "oxygen_bond_angstrom": 2.252, "share_of_its_oxygens_on_Si": 0.44, "share_of_its_oxygens_on_Hf": 0.61}, "Sc": {"effective_coordination_number": 4.49, "oxygen_bond_angstrom": 2.049, "share_of_its_oxygens_on_Si": 0.75, "share_of_its_oxygens_on_Hf": 0.44}}, "Si_O_Si_bridges": 38, "oxygens_on_one_Si": 20, "O_O_bonds": 0}, "structure_from_the_learned_potentials": {"cell_angstrom": [10.5, 10.5, 29.0], "elements": "O Si O Si O O Si Si O Si O Si O O O O Si O O O O Si Si O O O Si O O O O O Si O O O O Si O O O O Si O O Si Si Si O O O Si O O Si O O O O O O Si Si O O O O O Si Si Si Si O Hf O O Hf O O O Hf Hf O O O Hf O Hf O Hf O O Hf O O O O Hf O O O O O Hf Hf O O Hf Hf O O Hf Hf O Hf O O Hf O O O O O O O O Hf O Hf O Hf O O O O O O Hf O O O Hf Hf Hf Ce O O Ce Ce Sc O O Sc O O Sc O O O Sc O O O Ce O O", "tags": "0011100001111100010101111001100101010111011010111111001101100000000000111122222221121211112122221211111121212222222221211112222111221212111121111111111111111111111111", "positions_angstrom": [[10.264, 2.8, 5.291], [2.263, 7.018, 6.835], [0.881, 7.355, 15.592], [8.735, 2.666, 13.294], [2.746, 6.277, 10.881], [3.798, 2.827, 8.08], [10.419, 5.594, 7.331], [8.931, 3.667, 5.8], [3.517, 6.931, 5.832], [1.468, 5.867, 15.923], [5.785, 1.99, 9.514], [4.183, 2.25, 9.528], [5.376, 6.933, 12.557], [3.829, 8.599, 10.095], [2.628, 7.058, 8.416], [5.298, 7.05, 7.656], [6.586, 6.3, 8.248], [5.584, 6.399, 15.194], [7.691, 7.498, 8.313], [9.15, 6.353, 10.424], [1.378, 5.684, 6.652], [3.212, 0.619, 13.403], [6.988, 2.748, 15.576], [9.301, 2.63, 9.868], [10.461, 0.393, 10.597], [4.754, 1.205, 6.139], [3.985, 2.627, 6.476], [5.704, 10.194, 10.76], [3.924, 1.939, 12.773], [5.816, 10.239, 8.109], [1.142, 0.468, 5.921], [9.423, 3.97, 12.618], [9.658, 3.0, 8.361], [7.295, 3.042, 13.986], [2.437, 2.69, 5.927], [4.307, 4.489, 12.77], [10.167, 6.987, 8.107], [6.095, 7.42, 13.903], [3.731, 3.416, 10.575], [9.692, 2.101, 14.48], [7.506, 3.908, 5.014], [1.268, 8.431, 10.408], [6.35, 0.455, 9.479], [3.308, 9.922, 7.231], [1.8, 3.586, 12.546], [5.055, 7.336, 6.069], [0.327, 9.57, 9.724], [9.042, 7.389, 9.202], [6.115, 5.775, 9.706], [7.93, 0.505, 9.703], [9.381, 8.896, 9.6], [3.348, 3.323, 12.172], [1.452, 8.335, 6.327], [1.031, 9.946, 8.328], [2.583, 7.575, 9.946], [3.493, 0.827, 9.974], [5.306, 8.948, 5.845], [0.031, 6.804, 12.977], [3.051, 5.942, 15.55], [5.923, 6.235, 5.203], [10.247, 4.506, 8.513], [1.723, 9.815, 6.906], [6.281, 4.722, 5.775], [6.855, 5.044, 7.264], [4.933, 3.802, 5.847], [8.547, 2.899, 7.182], [9.44, 5.187, 6.11], [0.447, 2.175, 7.776], [0.943, 2.064, 6.206], [4.836, 10.209, 6.804], [4.095, 10.017, 10.808], [9.052, 1.214, 10.635], [10.094, 9.516, 14.914], [1.351, 1.001, 18.472], [0.664, 6.436, 23.923], [0.658, 8.878, 23.985], [9.413, 2.49, 23.562], [2.409, 6.485, 21.964], [4.159, 6.435, 23.922], [2.41, 1.237, 21.98], [2.409, 7.731, 23.554], [2.225, 8.556, 19.844], [7.527, 8.989, 16.096], [9.41, 9.21, 22.171], [7.429, 3.029, 19.54], [5.912, 2.49, 23.562], [0.871, 10.345, 20.291], [4.433, 6.679, 17.099], [5.574, 8.892, 14.319], [3.759, 2.726, 17.218], [5.907, 6.489, 21.964], [3.051, 7.007, 18.824], [0.662, 5.072, 22.446], [2.41, 3.955, 22.165], [7.661, 8.878, 23.986], [0.661, 3.634, 23.981], [6.274, 5.817, 17.86], [9.41, 7.733, 23.555], [7.638, 5.356, 20.399], [4.124, 9.432, 20.281], [7.688, 7.518, 13.636], [5.76, 8.151, 17.885], [3.893, 4.783, 17.691], [9.485, 9.567, 19.585], [4.16, 10.324, 22.463], [0.786, 0.94, 16.505], [9.413, 6.485, 21.968], [9.48, 7.65, 14.444], [7.662, 10.326, 22.465], [5.912, 3.96, 22.167], [7.662, 1.192, 23.939], [2.411, 2.487, 23.563], [0.66, 10.324, 22.463], [9.414, 3.956, 22.163], [7.664, 5.072, 22.444], [0.664, 1.19, 23.939], [4.159, 8.876, 23.983], [9.46, 6.263, 19.948], [4.162, 1.19, 23.938], [8.994, 5.841, 18.124], [4.196, 4.94, 20.295], [9.33, 8.876, 17.727], [9.754, 0.803, 18.517], [5.912, 9.214, 22.175], [7.664, 3.634, 23.977], [5.911, 1.241, 21.98], [5.91, 7.732, 23.554], [1.174, 5.421, 17.473], [6.341, 1.561, 19.856], [7.005, 1.131, 15.813], [4.16, 5.071, 22.446], [2.41, 9.21, 22.172], [7.595, 10.325, 20.374], [9.411, 1.236, 21.982], [6.032, 0.097, 18.499], [7.659, 6.437, 23.917], [7.908, 7.922, 19.553], [2.396, 4.977, 19.166], [0.234, 7.894, 19.972], [2.921, 3.207, 15.406], [4.16, 3.633, 23.979], [7.788, 7.412, 17.409], [6.032, 4.577, 19.381], [6.034, 8.991, 19.697], [1.91, 9.564, 15.845], [3.226, 0.855, 17.45], [8.691, 6.415, 15.806], [9.104, 0.271, 16.323], [5.488, 9.892, 16.122], [4.372, 4.62, 14.759], [3.449, 9.967, 12.279], [3.794, 0.196, 14.848], [9.5, 4.754, 16.577], [0.561, 4.71, 15.16], [5.01, 2.702, 18.918], [4.78, 5.819, 11.154], [8.14, 3.364, 16.512], [2.104, 2.952, 18.587], [3.654, 8.456, 16.382], [1.157, 2.739, 14.399], [5.477, 3.271, 15.912], [1.671, 0.868, 13.765], [8.54, 1.529, 12.124], [0.154, 5.373, 11.614], [0.642, 5.138, 20.254], [1.731, 9.448, 18.144]]}, "structure_after_r2SCAN": {"cell_angstrom": [10.5, 10.5, 29.0], "elements": "O Si O Si O O Si Si O Si O Si O O O O Si O O O O Si Si O O O Si O O O O O Si O O O O Si O O O O Si O O Si Si Si O O O Si O O Si O O O O O O Si Si O O O O O Si Si Si Si O Hf O O Hf O O O Hf Hf O O O Hf O Hf O Hf O O Hf O O O O Hf O O O O O Hf Hf O O Hf Hf O O Hf Hf O Hf O O Hf O O O O O O O O Hf O Hf O Hf O O O O O O Hf O O O Hf Hf Hf Ce O O Ce Ce Sc O O Sc O O Sc O O O Sc O O O Ce O O", "tags": "0011100001111100010101111001100101010111011010111111001101100000000000111122222221121211112122221211111121212222222221211112222111221212111121111111111111111111111111", "positions_angstrom": [[10.264, 2.8, 5.291], [2.263, 7.018, 6.835], [1.158, 7.581, 15.481], [8.924, 2.791, 13.23], [2.78, 6.322, 10.896], [3.798, 2.827, 8.08], [10.419, 5.594, 7.331], [8.931, 3.667, 5.8], [3.517, 6.931, 5.832], [1.768, 6.106, 15.844], [5.796, 2.001, 9.516], [4.192, 2.262, 9.528], [5.563, 7.033, 12.6], [3.867, 8.597, 10.113], [2.628, 7.058, 8.416], [5.298, 7.05, 7.656], [6.586, 6.3, 8.248], [5.895, 6.667, 15.191], [7.691, 7.498, 8.313], [9.201, 6.384, 10.436], [1.378, 5.684, 6.652], [3.42, 0.738, 13.362], [7.278, 3.018, 15.539], [9.309, 2.633, 9.862], [10.474, 0.394, 10.608], [4.754, 1.205, 6.139], [3.985, 2.627, 6.476], [5.748, 10.192, 10.749], [4.112, 2.03, 12.681], [5.816, 10.239, 8.109], [1.142, 0.468, 5.921], [9.592, 4.055, 12.48], [9.658, 3.0, 8.361], [7.521, 3.271, 13.936], [2.437, 2.69, 5.927], [4.446, 4.591, 12.693], [10.167, 6.987, 8.107], [6.354, 7.636, 13.864], [3.706, 3.44, 10.537], [9.903, 2.258, 14.41], [7.506, 3.908, 5.014], [1.287, 8.445, 10.401], [6.37, 0.47, 9.468], [3.308, 9.922, 7.231], [1.943, 3.668, 12.613], [5.055, 7.336, 6.069], [0.328, 9.578, 9.722], [9.046, 7.397, 9.2], [6.147, 5.794, 9.717], [7.948, 0.522, 9.717], [9.385, 8.904, 9.594], [3.459, 3.415, 12.153], [1.452, 8.335, 6.327], [1.031, 9.946, 8.328], [2.604, 7.602, 9.934], [3.52, 0.822, 9.965], [5.306, 8.948, 5.845], [0.205, 6.994, 12.921], [3.343, 6.199, 15.452], [5.923, 6.235, 5.203], [10.247, 4.506, 8.513], [1.723, 9.815, 6.906], [6.281, 4.722, 5.775], [6.855, 5.044, 7.264], [4.933, 3.802, 5.847], [8.547, 2.899, 7.182], [9.44, 5.187, 6.11], [0.447, 2.175, 7.776], [0.943, 2.064, 6.206], [4.836, 10.209, 6.804], [4.143, 10.033, 10.801], [9.074, 1.232, 10.643], [10.405, 9.767, 14.874], [1.688, 1.342, 18.379], [1.029, 6.807, 23.838], [1.024, 9.248, 23.899], [9.778, 2.86, 23.477], [2.775, 6.856, 21.879], [4.524, 6.806, 23.836], [2.776, 1.608, 21.895], [2.775, 8.102, 23.468], [2.575, 8.894, 19.767], [7.859, 9.25, 15.985], [9.775, 9.581, 22.086], [7.808, 3.34, 19.47], [6.278, 2.86, 23.477], [1.236, 10.7, 20.189], [4.754, 6.958, 17.042], [5.845, 9.129, 14.221], [4.105, 3.035, 17.19], [6.272, 6.86, 21.878], [3.37, 7.329, 18.755], [1.028, 5.443, 22.361], [2.776, 4.326, 22.08], [8.026, 9.249, 23.901], [1.026, 4.005, 23.896], [6.6, 6.124, 17.837], [9.776, 8.104, 23.47], [8.01, 5.692, 20.318], [4.479, 9.759, 20.182], [7.937, 7.742, 13.541], [6.084, 8.458, 17.816], [4.192, 5.084, 17.603], [9.833, 9.899, 19.508], [4.526, 10.695, 22.377], [1.116, 1.35, 16.388], [9.778, 6.856, 21.882], [9.722, 7.924, 14.373], [8.027, 10.696, 22.38], [6.277, 4.331, 22.082], [8.027, 1.563, 23.854], [2.776, 2.858, 23.477], [1.026, 10.695, 22.378], [9.78, 4.326, 22.078], [8.029, 5.443, 22.359], [1.029, 1.561, 23.854], [4.524, 9.247, 23.898], [9.822, 6.61, 19.868], [4.527, 1.561, 23.853], [9.334, 6.169, 18.052], [4.551, 5.293, 20.212], [9.657, 9.179, 17.649], [10.085, 1.1, 18.406], [6.277, 9.585, 22.09], [8.03, 4.005, 23.892], [6.276, 1.612, 21.895], [6.275, 8.103, 23.468], [1.5, 5.72, 17.411], [6.709, 1.881, 19.766], [7.287, 1.402, 15.779], [4.526, 5.442, 22.36], [2.775, 9.581, 22.086], [7.961, 10.666, 20.286], [9.777, 1.607, 21.896], [6.417, 0.411, 18.391], [8.024, 6.808, 23.832], [8.257, 8.255, 19.48], [2.734, 5.302, 19.109], [0.589, 8.245, 19.893], [3.251, 3.445, 15.353], [4.525, 4.004, 23.893], [8.106, 7.709, 17.353], [6.401, 4.897, 19.361], [6.387, 9.324, 19.611], [2.178, 9.784, 15.794], [3.567, 1.162, 17.41], [8.973, 6.69, 15.735], [9.393, 0.555, 16.259], [5.793, 10.14, 16.041], [4.638, 4.862, 14.677], [3.551, 10.017, 12.296], [4.047, 0.388, 14.806], [9.796, 5.049, 16.525], [0.853, 4.915, 15.134], [5.366, 3.035, 18.872], [4.866, 5.991, 11.181], [8.458, 3.632, 16.437], [2.447, 3.265, 18.536], [3.953, 8.716, 16.328], [1.415, 2.836, 14.535], [5.789, 3.572, 15.884], [1.895, 0.993, 13.776], [8.623, 1.596, 12.143], [0.307, 5.507, 11.592], [0.991, 5.49, 20.18], [2.032, 9.766, 18.039]]}, "run_times": ["melt and quench of 2 cells with the learned potential PET-MAD, 64 runs (166 atoms): 2,159 to 4,455 s each on 4 vCPUs (AMD EPYC, Intel Xeon).", "r²SCAN relaxation, 127 runs (166 atoms): 387 to 5,953 s each on 16 vCPUs (AMD EPYC, Intel Xeon).", "HSE06 single point, 4 runs (166 atoms): 468 to 1,099 s each on 16 vCPUs (AMD EPYC, Intel Xeon)."]}